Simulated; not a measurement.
{"film": "amorphous Ga–Zn oxide (Ga:Zn = 5:1)", "defect": "an oxygen vacancy", "method": "Plane-wave PAW DFT in VASP 6.6.1, with the potentials In_d, Ga_d_GW, Zn, O and H, at 450 eV, in a periodic amorphous cell of about 72 metal atoms, made self-consistent at the one k-point (¼, ¼, ¼). Each run begins with a rough one in PBEsol, which in a charged cell gives a BRMIX warning, as it starts from neutral atoms. Every run is a single point at a structure that r²SCAN relaxed in our DFT code, in a cell that a learned potential had quenched. A defect's structure is a minimum from a search about one site. It needn't be the lowest there, nor its charge the stable one. The cell has one defect for about 100 O, and a uniform background cancels any charge. Its O are matched to the perfect film's by the least movement, which also names any vacant site, and a distance from the defect is from the nearest of that site and its H. r²SCAN and LAK are meta-GGAs, and HSE06 is a screened hybrid. A shift is a core electron's binding energy, as XPS sees it, less its element's mean in the perfect cell. An initial-state shift has no hole, and is that of the depth of r²SCAN's 1s level, for the metals too. A shift with the hole comes from the cost in total energy of taking an electron from one atom's O 1s, In 3d, Ga 2p or Zn 2p shell and out of the cell, while the valence electrons relax, without spin, and the atoms and the other core electrons are held. That cost less the 1s level's depth is set against its mean over eight O, or two atoms of that metal, drawn at random from the perfect cell, and the difference is added to the initial-state shift. A defect's cell is aligned with the perfect one on the levels of the half of the atoms that lie furthest from the defect. The atoms described are any hydroxyl's O, the nearest metal to any H on metal and, where electrons are trapped, the nearby metal or pair of metals whose spheres gain most s electrons in r²SCAN. Beside an H, those must also match the metals that hold the electrons in our DFT code. If that leaves no O or no metal, the most changed one is added, which is that within 4 Å whose 1s level the defect moves most, up or down. In, Ga and Zn count as bonded to O within 2.65, 2.35 and 2.5 Å, and to H within 2.45, 2.2 and 2.25, and H to O within 1.3.", "film's_making": "The film is modelled by 8 cubic, periodic and stoichiometric cells of 174 atoms, with no surface and no hydrogen of their own. A learned potential cooled each from a melt, at 10 K/ps from 1,900 to 700 K, at no pressure. r²SCAN relaxed the cells to zero pressure, though a cube keeps a shear stress of about 1 GPa, and aged them: it put a vacancy (neutral, and +2) or a proton at each O, or a hydride beside each metal atom, relaxed, undid that and relaxed again, and kept any form that was over 0.04 eV lower with no O–O or metal–metal bond. A wider search can still find lower ones. A sputtered or ALD film isn't made so, and its structure may differ.", "known_errors": "An initial-state shift can have the wrong sign beside a defect: in our first 450 or so defects, r²SCAN's hole added 0.4 to 1.0 eV at a hydroxyl, and took 0.3 to 1.0 eV from a metal with trapped electrons, 0.2 ± 0.1 from a hydride's metal and 0.1 ± 0.2 from an O beside a vacancy. Beside a charged defect that was alone, with no free carriers, the shifts would be roughly 0.2 eV higher for each positive charge and lower for each negative one, which can be 100% of them, and that isn't added. The few drawn atoms leave the zero of the shifts with a hole unsure by about 0.04 eV, or 8% of a shift of 0.5 eV. In five defects' cells, a cutoff of 600 eV or four k-points moved r²SCAN's shifts by at most 0.01 eV, or 2% of their mean size. Between gases, such shifts were within about 5% of those of PySCF with all electrons, though each metal had only two or three gases. No larger cell was tried, and no second code has repeated a film.", "lab_check": "Against hydroxyls' measured O 1s shifts in eight crystalline hydroxides and oxyhydroxides, r²SCAN's were 14% (0.16 eV) off on average, mostly too small, which passes our bar of 25%. LAK's and HSE06's were 12% off. In amorphous InGaZnO₄, ZnGa₂O₄ and ZnAl₂O₄, seven separations of O 1s from a metal's line, less the same in that metal's own oxide, were 92% (0.23 eV) off in r²SCAN, which misses that bar, though the sources themselves scatter by 0.1 to 0.3 eV. The shifts of metal–metal bonds in GaSe and InSe had the right sign and were 33% too small, but are too few for a test. No shift at a vacancy or a hydride was checked.", "series": "XPS shifts: oxygen vacancies in amorphous Ga–Zn oxide (Ga:Zn = 5:1)", "cell": {"name": "cell 1, site 122", "atoms_with_no_defect": "Ga60 Zn12 O102", "side_Å": 12.77, "film's_density_g/cm³": 5.2}, "charge": "+2", "metals_about_the_vacant_site_in_the_perfect_film": "Ga2Zn2", "atoms_within_4_Å_of_the_defect_or_described_below,_by_their_numbers_in_this_cell,_xyz_in_Å": "the vacant site: 0.00 0.00 0.00; O 111: -0.99 -0.45 1.44; Ga 0: 0.71 -1.15 1.78; Ga 26: -2.19 0.10 -1.05; Zn 61: 0.80 0.02 -2.41; O 158: 2.32 -0.53 1.06; O 134: 1.64 1.53 -1.35; Zn 64: 0.89 2.52 0.29; O 141: -1.17 -0.48 -2.44; O 90: -2.10 1.85 -1.12; O 97: 1.76 -1.58 -1.89; Ga 14: -1.45 1.16 2.41; O 77: -0.30 2.44 1.85; O 143: -3.05 -1.25 -0.27; Ga 39: -2.57 -1.53 1.49; Zn 71: 3.33 1.13 -0.38; O 138: 1.10 -0.24 3.39; O 102: 2.56 2.14 1.45; O 160: 0.52 -3.64 0.29; O 130: -0.12 3.66 -0.84; Ga 7: 2.64 0.68 2.65; O 84: -3.10 1.54 1.70; Ga 22: 1.36 -3.35 -1.42; O 116: 0.92 -2.73 2.70", "about_this_form": ["The film doesn't go back once this defect is undone, so its changes include a lasting rearrangement."], "atoms": [{"line": "O 1s of atom 111", "is": "the most changed O within 4 Å", "neighbours_(and_how_many_O_each_metal_has)": "Ga at 1.87 Å (4 O), Ga at 1.91 Å (4 O), Ga at 1.93 Å (4 O)", "from_the_defect_Å": 1.81, "in_the_perfect_film": "Ga at 1.82 Å (4 O), Ga at 1.84 Å (4 O), Ga at 1.98 Å (5 O)", "moved_from_there_Å": 0.85, "initial-state_shift_in_r²SCAN_eV": 1.73, "of_which_the_change_from_the_perfect_film_eV": 1.4, "shift_with_the_hole_eV": {"r²SCAN": 1.64, "LAK": 1.68, "HSE06": 1.72}}, {"line": "Ga 2p of atom 26", "is": "the most changed metal within 4 Å", "neighbours": "O at 1.75, 1.78 and 1.82 Å; nearest metal Ga at 3.01 Å", "from_the_defect_Å": 2.43, "in_the_perfect_film": "O at 1.81, 1.86, 1.87 and 1.87 Å; nearest metal Zn at 2.97 Å", "moved_from_there_Å": 0.55, "initial-state_shift_in_r²SCAN_eV": 1.27, "of_which_the_change_from_the_perfect_film_eV": 0.97, "shift_with_the_hole_eV": {"r²SCAN": 1.16, "LAK": 1.16, "HSE06": 1.29}}], "other_atoms_within_4_Å": {"columns": "the atom (and its neighbours), its distance from the defect in Å, its initial-state shift in r²SCAN, and the change in that from the perfect film, in eV", "rows": ["Ga 0 (4 O, was 5 O) 2.23 1.00 0.45", "Zn 61 (4 O, was 5 O) 2.54 0.25 0.25", "O 158 (Ga3Zn) 2.61 0.58 0.48", "O 134 (GaZn3) 2.62 0.60 0.51", "Zn 64 (4 O, was 5 O) 2.69 0.54 0.52", "O 141 (Ga3Zn) 2.75 1.01 0.28", "O 90 (Ga2Zn) 3.01 0.50 0.57", "O 97 (Ga2Zn) 3.02 -0.02 0.15", "Ga 14 (4 O) 3.04 0.65 0.45", "O 77 (Ga2Zn) 3.08 0.43 0.24", "O 143 (Ga3) 3.31 0.98 0.17", "Ga 39 (4 O) 3.34 0.64 0.33", "Zn 71 (5 O) 3.54 0.36 0.25", "O 138 (Ga4) 3.57 0.55 0.23", "O 102 (Ga2Zn2) 3.64 0.76 0.39", "O 160 (Ga3) 3.69 0.57 0.41", "O 130 (Ga2Zn) 3.76 -0.60 0.13", "Ga 7 (5 O) 3.81 0.28 0.33", "O 84 (Ga2Zn) 3.86 0.37 0.13", "Ga 22 (5 O) 3.88 0.16 0.14", "O 116 (Ga3) 3.95 0.43 0.31"]}, "initial-state_shifts_in_r²SCAN_of_the_cell's_101_O": {"mean_change_from_the_perfect_film_of_the_14_within_4_Å_eV": 0.39, "greatest_eV": {"here": 1.73, "at_the_same_sites_in_the_perfect_film": 0.94}, "number_over_+0.8_eV": {"here": 7, "at_the_same_sites_in_the_perfect_film": 3}}, "rough_addition_to_the_shifts_beside_the_defect_if_it_were_alone,_with_no_background_or_free_carriers,_as_a_point_charge_in_the_film's_calculated_static_permittivity_eV": 0.48, "mean_seconds_for_one_hole_on_16_vCPUs,_with_the_last_two_starting_from_r²SCAN's_orbitals": {"the start in PBEsol": 343, "r²SCAN": 386, "LAK": 422, "HSE06": 3064}, "run_times": ["r²SCAN ground state, with core levels and field gradients, in VASP, 2 runs (173 to 174 atoms): 551 to 661 s each on 16 vCPUs (AMD EPYC, Intel Xeon).", "single points with a core hole in r²SCAN, then LAK, then HSE06, in VASP, 2 runs (173 atoms): 3,967 to 4,465 s each on 16 vCPUs (AMD EPYC).", "LAK ground state, with core levels and field gradients, in VASP (173 atoms): 499 s on 16 vCPUs (AMD EPYC).", "HSE06 ground state, with core levels and field gradients, in VASP (173 atoms): 3,534 s on 16 vCPUs (Intel Xeon)."]}